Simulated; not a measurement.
{"step": "SiI* + H* → HI* + Si*", "face": "ZrSi₂(021)", "about": "Part of a network of reactions for the thermal atomic layer deposition of ZrSi2 on itself. The slab was cut from the crystal at rev-vdW-DF2's lattice (a = 3.698, b = 14.789, c = 3.674 Å), and is 8.9 Å thick, with its lowest 56% of atoms held and Si outermost. In rev-vdW-DF2 it had the lowest surface energy, by only 2.8%, of 36 endings of 9 low-index faces that aren't polar, each in its smallest cell, at chemical potentials midway between those of the film's equilibria with its two neighbouring solids. In rev-vdW-DF2's tests of this slab with Cl, CO and an adatom, a finer k-mesh than the energies' moved an energy of adsorption by up to 0.02 eV (1.3%), a wider cell (where the site was the same) by 0.03 eV (2.3%), and more held layers by 0.10 eV (7.1%), where the percentages are of those energies' mean size. By rev-vdW-DF2's static energies this ending would take up more Si even at the film's Si-poor limit, so a lone fragment here binds to a face that would probably be partly covered.", "method": "Plane-wave PAW DFT in our DFT code. rev-vdW-DF2 made the structures and vibrations, from starts that learned potentials proposed, and r²SCAN+rVV10, optB88-vdW and RPBE are single points on those structures. optB88-vdW is close kin to rev-vdW-DF2, so their agreement shows little, and RPBE has no dispersion, so it binds large fragments too weakly. A star marks what is adsorbed. Each fragment is alone in its cell on a clean face, where a film that grows is crowded and rough. Energies are electronic, with no zero-point energy unless they say so. The slab is Zr18Si36, with its lowest 30 atoms held, in a cell of 0.92 nm² by 25 Å, with a dipole correction. Its k-mesh is 2×2 shifted for structures and 3×3 for energies, which are extrapolated from a Gaussian smearing of 0.2 eV. Each energy had a search for lower electronic states. rev-vdW-DF2's also tested for a magnet, and the other methods have spin only where it found one. Wavenumbers are with the slab held still, so by the reduced mass the stretch of a bond to one of its atoms is too low, by up to about half where that atom is much the lighter. Reactants and products are each at their lowest found, and apart, from runs that aren't among those timed here. Atoms count as bonded within 1.22 times the sum of their covalent radii plus 0.1 Å, and hollows of different stacking aren't told apart.", "search": "The learned potential PET-MAD began 18 scans and 40 guesses with the bonds half made, and refined the lowest, which it also tried at 24 other places. Another learned potential climbed from 32 copies of the lowest tops. DFT tried 2 of the lowest paths, and a lower one may exist. Moves between sites and conformers are taken to be faster than the step. One calculator jumped between all these structures, which is the likely cause of any warning on its trajectory's energy.", "known_errors": ["Against 15 barriers of small molecules on Ru, Rh, Ir and NiAl, derived from measurements (three are those of functionals that match molecular beams, one of them RPBE), the mean absolute error was 0.41 eV (46% of the mean size) in rev-vdW-DF2, 0.50 (55%) in r²SCAN+rVV10, 0.35 (39%) in optB88-vdW and 0.16 (18%) in RPBE. On average rev-vdW-DF2 put the 7 from the gas 0.56 eV (77%) too low, the 5 splittings on the surface 0.29 eV (31%) too low and the 3 recombinations 0.28 eV (22%) too high. In rev-vdW-DF2, 29 differences between them of over 0.2 eV (0.87 on average) were 58% off, and 86% had the right sign. So rev-vdW-DF2 missed our pass mark (0.2 eV and 25%, with differences under 50% off and 85% right in sign). RPBE met it. Trends between faces are barely tested. No measured case had a halogen, a precursor or a large ligand, or was on Mo or a silicide.", "A random 162 steps were searched again on PET-MAD alone, about three times as hard and from another seed. In rev-vdW-DF2 its top was over 0.1 eV lower (about 14% of a typical barrier) in 24, and that much higher in 11. Only 10 of the lower ones were converged saddles that lead to the products, and those were at most 0.5 eV lower.", "As a test of the program alone, VASP made r²SCAN+rVV10 single points on the same structures for 1099 steps of smaller fragments without spin. Its barriers differed from our DFT code's by a mean 0.004 eV (0.6% of their mean size), and by at most 0.03."], "outcome": "On the lowest proposed path DFT couldn't converge this step's saddle, so the barrier is only an estimate, which may be too high or too low. The top is no stationary point: DFT relaxed it with its reacting coordinates held where PET-MAD's path was highest, and with springs on any other bond within the adsorbate that was about to part. ", "reaction_energy_eV": {"rev-vdW-DF2": 1.42, "r²SCAN+rVV10": 1.61, "optB88-vdW": 1.37, "RPBE": 1.57, "range": "0.24 eV, 16% of their mean size (0.24 eV without RPBE)", "signs": "agree"}, "in_rev-vdW-DF2": {"apart": {"SiI*": "Si to 3 Si and 2 Zr", "H*": "H to 1 Si and 1 Zr", "HI*": "I to 1 Zr", "Si*": "Si to 2 Si and 2 Zr"}, "at_the_top": {"bonds_to_the_slab_Å": {"Si1–Si(s)": [2.28, 2.35], "Si1–Zr(s)": [2.98, 3.15], "H3–Si(s)": [1.87]}, "own_bonds_Å": {"I2–H3": 1.84}, "bader_charge_e": -0.3, "bader_charges_e": {"Si1": -0.03, "I2": -0.18, "H3": -0.08}, "work_function_eV": {"clean": 4.95, "with_it": 5.4}, "d_band_centre_of_the_bonded_atoms_when_clean_eV": 1.29, "largest_move_of_a_slab_atom_Å": 0.09, "wavenumbers_cm-1": "42i 2i 40 80 218 319 473 565 615"}}, "run_times": ["a search for a fragment's poses with the learned potential PET-MAD (56 atoms): 80 s on 16 vCPUs (AMD EPYC).", "a search for a step's saddles with the learned potential PET-MAD (57 atoms): 1,551 s on 16 vCPUs (AMD EPYC).", "rev-vdW-DF2 search for a saddle and its ends in our DFT code, with the learned potential PET-MAD choosing the steps (57 atoms): 519 s on 16 vCPUs (AMD EPYC).", "rev-vdW-DF2 relaxation of a slab in our DFT code (54 atoms): 18 s on 16 vCPUs (AMD EPYC).", "rev-vdW-DF2 single point on a slab in our DFT code, with a search for lower electronic states, 3 runs (54 to 57 atoms): 11 to 221 s each on 16 vCPUs (AMD EPYC, Intel Xeon).", "r²SCAN+rVV10 single point on a slab in our DFT code, with a search for lower electronic states, 2 runs (54 to 57 atoms): 76 to 105 s each on 16 vCPUs (AMD EPYC, Intel Xeon).", "optB88-vdW single point on a slab in our DFT code, with a search for lower electronic states, 2 runs (54 to 57 atoms): 48 to 50 s each on 16 vCPUs (Intel Xeon).", "RPBE single point on a slab in our DFT code, with a search for lower electronic states, 2 runs (54 to 57 atoms): 16 to 35 s each on 16 vCPUs (AMD EPYC, Intel Xeon).", "searches for saddles and their ends with a learned potential, and not DFT (57 atoms): 21 s on one shared H100.", "rev-vdW-DF2 force constants of an adsorbate by finite differences in our DFT code (57 atoms): 108 s on 16 vCPUs (AMD EPYC)."]}